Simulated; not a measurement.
{"formula": "Nd3Ni13B2", "space_group": "P6/mmm", "property": "relaxed structure and ground state", "method": {"name": "LDA", "program": "our DFT code", "in_general": "The crystal is relaxed with density functional theory in our DFT code, a plane-wave PAW code, using LDA, the local density approximation, with spin. DFT starts from a learned potential's guess (PET-MAD or PET-OMat) where that lies near the starting structure, and from the starting structure too where the guess goes far. A few collinear magnetic orders are tried wherever a moment survives, and the relaxation keeps the starting symmetry unless such an order lowers it. All this is at 0 K, for perfectly ordered crystals, without zero-point energy, spin–orbit coupling, a Hubbard U or long-range dispersion forces.", "caveats": ["Holding 4f in the core can leave false steps in formation energy against La and Lu, which keep it in the valence. We haven't measured them in LDA. A frozen 4f shell overstates the lanthanides' contraction. In our r²SCAN tests against measured cells, insulators' volumes were typically 2% too large with Pr or Nd and 1 to 2% too small with Dy to Tm, against 0.5% too large with Y, La or Lu.", "Its PAW files were made for PBE, and in tests two programs' LDA formation energies typically differed by 0.01 eV per atom, and by 0.02 in oxides.", "Our PAW files hold the 4f electrons of Nd in the core, as those of a trivalent ion, so its 4f moments and levels are left out unless a method treats that shell by name."]}, "notes": ["Nd is calculated as trivalent, with its 4f electrons held in the core, so their moment and levels are left out. Its PAW file is pslibrary's, regenerated by Quantum ESPRESSO 7.5's atomic code with an added f projector that was set by agreement with VASP.", "Holding 4f in the core can leave false steps in formation energy against La and Lu, which keep it in the valence. We haven't measured them in LDA. A frozen 4f shell overstates the lanthanides' contraction. In our r²SCAN tests against measured cells, insulators' volumes were typically 2% too large with Pr or Nd and 1 to 2% too small with Dy to Tm, against 0.5% too large with Y, La or Lu."], "values": {"volume_Å3_per_atom": 12.36, "density_g_per_cm3": 9.08, "formation_energy_eV_per_atom": -0.391, "band_gap_eV": 0.0, "magnetic_order_without_4f_moments": "ferromagnetic", "net_spin_moment_without_4f_moments_μB_per_formula_unit": 0.8, "largest_atomic_spin_moment_without_4f_moments_μB": 0.15}, "structure": {"cell": {"a": 4.905, "c": 10.68}, "sites": [["Nd", "1a", 0, 0, 0], ["Nd", "2e", 0, 0, 0.3284], ["Ni", "3g", 0.5, 0, 0.5], ["Ni", "4h", "1/3", "2/3", 0.3194], ["Ni", "6i", 0.5, 0, 0.1342], ["B", "2c", "1/3", "2/3", 0]], "relaxed_in": "LDA", "starting_structure": "a measured one from the Crystallography Open Database", "before_relaxation": {"space_group": "P6/mmm", "cell": {"a": 5.005, "c": 10.904}, "sites": [["Nd", "1a", 0, 0, 0], ["Nd", "2e", 0, 0, 0.328], ["Ni", "3g", 0.5, 0, 0.5], ["Ni", "4h", "1/3", "2/3", 0.323], ["Ni", "6i", 0.5, 0, 0.134], ["B", "2c", "1/3", "2/3", 0]]}}, "measured": ["Measured at an unlisted temperature: a = 5.005 Å and c = 10.904 Å (Dopovidi Akademii Nauk Ukrains'koi RSR, Seriya A: Fiziko-Matematichni Ta Tekhnichni Nauki 43, 87, 1981; COD 1510785). The relaxed volume is 5.9% smaller. In the measured cell, the relaxed fractional coordinates put every atom within 0.04 Å of its measured place."], "notes_on_the_results": {"notes": ["Relaxed Nd₃Ni₁₃B₂: space group P6/mmm, 18 atoms in the primitive cell, 12.36 Å³ per atom, 9.08 g/cm³", "Neighbours: Nd1 has 6 B at 2.83 Å, 12 Ni at 2.84 Å and 2 Nd at 3.51 Å. Nd2 has 18 Ni (6 at 2.83, 6 at 3.06 and 6 at 3.21 Å) and 2 Nd at 3.51 and 3.66 Å. Ni1 has 8 Ni (4 at 2.39 and 4 at 2.45 Å) and 4 Nd at 3.06 Å [icosahedron]. Ni2 has 9 Ni (3 at 2.39, 3 at 2.43 and 3 at 2.83 Å) and 3 Nd at 2.83 Å. Ni3 has 2 B at 2.01 Å (89° apart), 6 Ni (2 at 2.43 and 4 at 2.45 Å) and 4 Nd (2 at 2.84 and 2 at 3.21 Å) [1 more Ni at 2.87 Å]. B has 6 Ni at 2.01 Å and 3 Nd at 2.83 Å [BNi₆Nd₃ tricapped trigonal prism].", "Formation energy: −0.391 eV per atom, from double hcp Nd (space group P6_3/mmc), ferromagnetic fcc Ni (space group Fm-3m) and α-rhombohedral B (space group R-3m).", "Magnetism: undecided, since the lowest states are too close to rank with confidence. One has opposed spins and no net moment, and the results here are for another, which is ferromagnetic, with a net moment of 0.80 μB per formula unit (μ₀M = 0.042 T). The moments within atomic spheres, whose radii are about 0.4 of each atom's shortest bond and so grow with it, are Ni1 0.15, Ni2 0.10 μB. DFT often gives a metal weak moments that the real one lacks, so these may not be real. Nd's 4f moment is left out, since its 4f electrons are held in the core.", "No state is clearly lower than this one, of those found from six collinear starts. On the structure relaxed from parallel spins, rougher runs with fewer k-points give the states these energies in meV per magnetic atom, by the share of Ni1–Ni1 pairs that are opposed: all at 10.68 Å, −0.1; parallel, 0; no moments, +1.0. With the full k-points, and relaxed only where that promised a gain, the best other state lies 0.1 meV per magnetic atom lower. That is within these runs' error, and here parallel spins are shown. The atoms that count as magnetic here are 54% of the Ni.", "Band gap (LDA): none, so it is a metal. The density of states at the Fermi level, averaged over about 0.1 eV, is 0.76 per eV per atom. Its spin polarisation is 36%, in favour of the minority spin."]}, "run_times": {"this_calculation": ["The learned potential PET-OMat, first guess at the structure, which DFT may not use (18 atoms): 7 s on 4 vCPUs (AMD EPYC).", "Our DFT code, LDA single point, 6 runs (18 atoms): from 9 s (196 k-points, light settings) to 76 s (196 k-points, spin-polarised, light settings) on 4 vCPUs (AMD EPYC), summing to 3.1 min.", "Our DFT code, LDA single point, 6 runs (spin-polarised): from 16 s (18 atoms, 500 k-points) to 3.8 min (36 atoms, 128 k-points, light settings) on 16 vCPUs, summing to 9.9 min.", "Our DFT code, LDA relaxation (18 atoms, 256 k-points, spin-polarised, 6 steps): 91 s on 16 vCPUs (Intel Xeon).", "Our DFT code, LDA single point with band energies (18 atoms, 600 k-points, bands at 104 k-points, spin-polarised): 57 s on 16 vCPUs (Intel Xeon).", "Together these used 3.5 vCPU-hours."]}}